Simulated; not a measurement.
{"formula": "Ba2ZnSi2O7", "space_group": "C2/c", "property": "point defect", "of": {"defect": "Ba vacancy"}, "method": {"name": "r²SCAN supercell at one k-point, searched from several starting structures in PBEsol, corrected for its size, and set against HSE06's band edges", "program": "VASP 6.6.1, with our DFT code for the band edges and the permittivity, and pydefect 0.10.1 for the correction"}, "notes": ["Charges from +2 to −2 were calculated, in a supercell of 72 atoms whose images lie 9.6 Å apart. There, at one mean-value k-point, away from Γ, VASP relaxed 48 defect structures with PBEsol, and then, with r²SCAN, the best at each charge that the defect held. A relaxation stops, often at its first step in the second functional, once it is predicted to gain under 4 meV more in the first or 8 meV in the second, and that gain is counted. One that runs out of steps may have up to 50 meV left. The size correction (after Kumagai and Oba) uses a static permittivity of 7.6 to 9.8 by axis.", "Only the nearest neighbours are listed, so longer bonds may be left out.", "The remaining notes are on the crystal's structure and ground state.", "The gap in r²SCAN is typically 20 to 30% too narrow, by our tests."], "caution": "Some of these results are doubtful; see the notes after them.", "values": {"stable_charges": null, "transition_levels": null, "formation_energy_with_fermi_level_at_valence_band_top_eV": null, "formation_energy_with_fermi_level_in_mid_gap_eV": null}, "structure": {"cell": {"a": 8.44, "b": 10.74, "c": 8.448, "beta": 111.07}, "sites": [["Ba", "8f", 0.2263, 0.0424, 0.4738], ["Zn", "4e", 0, 0.7416, 0.25], ["Si", "8f", 0.1141, 0.2816, 0.1371], ["O", "4e", 0, 0.3333, 0.25], ["O", "8f", 0.0286, 0.3525, 0.9555], ["O", "8f", 0.1093, 0.1323, 0.1322], ["O", "8f", 0.199, 0.1573, 0.7649]], "relaxed_in": "r²SCAN", "starting_structure": "a measured one from the Crystallography Open Database"}, "ground_state": {"method": "r²SCAN", "program": "our DFT code", "energy_above_hull_meV_per_atom": 0, "magnetic_order": "none"}, "notes_on_the_results": {"notes": ["The band edges are HSE06's, by our DFT code, 5.9 eV apart. Aligned by the mean electrostatic potential, HSE06's valence-band top lies 0.87 eV below r²SCAN's, and its conduction-band bottom 0.30 eV above r²SCAN's, whose gap is 4.74 eV with the supercell's settings. Unless it is said below, a deep level stays put while those edges move, so its depth changes by that edge's shift.", "The defect's levels aren't settled, since at a charge of 0 a run didn't finish or didn't settle.", "The study goes on without counting those runs of the defect, so none of the numbers below is settled. As the Fermi level rises through the gap, the defect's charge goes from 0 to −1, then −2. (0/−1) isn't settled: it comes out 0.29 eV above the valence-band top and 5.63 eV below the conduction-band bottom, but would move towards the trapped hole's level by as much as that one is too deep. The crossing (0/−2) doesn't depend on that, and lies 1.08 eV above the valence-band top. (−1/−2) lies 1.88 eV above the valence-band top and 4.03 eV below the conduction-band bottom: its hole traps itself on a single O (one with 1 Ba, 1 Si and 1 Zn neighbours). That comes from the closed shell's own orbital, counted from the band edge, which avoids the self-interaction that spreads such a carrier. This level moves with that edge, so HSE06's shift is no part of its depth.", "At a charge of −2, its 8 nearest O (at first 2.69 to 2.95 Å away) move by 0.1 to 0.3 Å outwards. At a charge of 0, one O atom nearby moves 1.2 Å, and then has 1 O at 1.50 Å and 1 Si at 1.72 Å, while 2 other O atoms move 0.7 to 0.9 Å. At a charge of −1 the defect has the trapped hole. 63% of its orbital is on one O, with 21% in all on two more O nearby. The first O's bond to Si, of 1.61 Å, lengthens by 0.05 Å, its bond to Zn, of 1.92 Å, lengthens by 0.06 Å, and its bond to Ba, of 2.75 Å, lengthens by 0.28 Å. The O moves 0.18 Å relative to those neighbours.", "Formation energy, not settled: 1.27 eV with the Fermi level in mid-gap (5.02 eV at the valence-band top and −4.64 eV at the conduction-band bottom), under the conditions of growth that favour the defect most, with a chemical potential, counted from the element at 0 K, of −6.09 eV for Ba, in equilibrium with O₂ gas at 1000 K and 1 bar, solid BaSi₂O₅ from the Materials Project and solid BaZn₂Si₂O₇ from the Materials Project. Under the conditions that favour it least, it costs 3.02 eV more. Where the energy is below zero, the defect would form until it had moved the Fermi level.", "At a charge of −1 the defect can capture an electron from the conduction-band bottom, which frees 4.03 eV. Its luminescence isn't settled, since its levels aren't, so these numbers are only for information. The atoms then move, by 3.0 amu^½ Å in mass-weighted distance, and give 1.11 eV to phonons, so the emission peaks at 2.93 eV. Of that relaxation, 0.38 eV is the correction for the cell's size, mostly for the ions' polarisation beyond it. The motion and its forces are only those within the cell. By the forces that set off that motion, the phonons' mean energy is 70 meV, and so the Huang–Rhys factor is 16. That makes the band 0.65 eV wide at half its height in the cold, and 0.70 eV at 300 K. The two states' parabolas cross 1.9 eV up, which is the classical barrier to capture without light. Any error in HSE06's gap passes into these energies.", "At a charge of +2 and 0 at least one starting structure didn't settle, or rearranged the whole cell, and is left out. At a charge of 0 or above, the vacancy's holes can bond the anions around it in many ways. So further starting structures brought those anions together, or moved one towards the empty site. The most promising new structures, if any, were also relaxed in r²SCAN, and count where it finds them clearly lower. A still lower one isn't ruled out.", "These further numbers aren't settled. A state at a charge of +1 isn't counted, since this method can't put a further, loosely held hole on the same footing as the trapped first one. If it is counted, then by r²SCAN's own states, at +2, +1, 0, −1 and −2, without the trapped one, (+1/0) lies 0.02 eV above the valence-band top. A carrier in a wide orbital is counted from its band edge there, and moves with it from r²SCAN to HSE06. The energy of so spread a hole depends on the cell. At its one k-point, the perfect crystal's highest filled level lies 0.04 eV below the valence-band top."], "on_the_method": {"known_error": "This sort of defect wasn't checked systematically, but donors' levels deeper than 0.1 eV were 0.4 eV from measured ones on average, and anion vacancies' 0.6 eV; formation energies were 0.5 eV off for Schottky and Frenkel pairs, nearly all in halides, and a like calculation of neutral oxygen vacancies was 0.8 eV off."}}, "run_times": {"this_property": ["Our DFT code, r²SCAN single point (24 atoms, 30 k-points): 13 s on 4 vCPUs (AMD EPYC).", "Our DFT code, HSE06 single point with band energies (24 atoms, 18 k-points, bands at 1 k-point): 77 s on 16 vCPUs (AMD EPYC).", "Our DFT code, r²SCAN single point with band energies (24 atoms, 63 k-points, bands at 4 k-points): 9 s on 16 vCPUs (AMD EPYC).", "Our DFT code, r²SCAN DFPT Γ-point phonons, permittivity and Born charges with their ground state (24 atoms, 30 k-points, further k-points of its own for the field's response): 55 s on 16 vCPUs (Intel Xeon).", "pydefect, finite-size charge corrections, 38 runs: 2 to 6 s each on 4 vCPUs (AMD EPYC), summing to 1.9 min.", "Its runs, timed or not, include those on the perfect crystal, and any on an element, but not those behind its hull of competing phases."]}}